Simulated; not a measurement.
{"film": "amorphous Ga₂O₃", "guest": "Cu", "charge": "+2", "method": "Plane-wave PAW DFT in our DFT code, at Γ, in fixed periodic cells with one added atom of the guest. Many starts were proposed by a learned potential, and r²SCAN found every structure here, with a cutoff of 330 eV, coarse grids and a held total spin. Energies are single points at those structures, with a free spin and the program's search for lower electronic states, in r²SCAN, r²SCAN+rVV10 and PBEsol at 570 eV, and in HSE06 and DD-PBE0 at 510 eV. (The cutoffs are smooth, and the program's warnings quote their upper ends, 10% higher.) Another method may prefer another site, spin or path than r²SCAN's. DD-PBE0 is PBE0 with 1/ε∞ of exact exchange, here 0.29. A full shell with a wide gap was tested for a magnetic state only in r²SCAN. There is no spin–orbit coupling, and no thermal or zero-point term. A cell's highest filled and lowest empty Kohn–Sham levels are given where they lie at the guest, shifted for its images, which can put them outside the gap.", "cells": "The film is modelled by 6 periodic cells, with no surface, which were chosen from 8 for a low energy and a wide gap. First the learned potential PET-MAD-S 1.6 quenched them from the melt at a median rate of about 50 K/ps, with springs to keep hot anions from pairing. r²SCAN, in an earlier build of our DFT code, then aged each by keeping whichever of over 100 local disturbances lowered it, and r²SCAN+rVV10 relaxed it to zero stress. This record uses 2 of them.", "check_against_measurements": "This film and charge haven't been checked. In the method's main check, which it missed, singly charged ions' barriers in SiO₂ and As₂Se₃ were about a quarter too low. Six looser comparisons were from 56% too low to 31% too high, and four disputed or doubtful measurements were missed by factors of 2 to 9.", "known_errors": "Cells' barriers scatter by a median 21% of their mean. A missed chain leaves a barrier too high, and a missed site too low. Searched twice as hard from another seed, 11 barriers under 2.8 eV moved by a mean of 7% (37% at worst). Higher ones are usually too high: 11 moved by a mean of 12% (39% at worst), mostly downwards. The RPA, at r²SCAN's structures, differed from 113 full shells' barriers by a mean of 4%, and VASP's r²SCAN from 14 barriers by 1%. In cells four times as large, 9 barriers at charge +1 moved by a mean of 1.4%, and 3 other saddles weren't found again. Real films have rarer and deeper traps, and other defects, than a few small cells do.", "film_alone": {"atoms_in_a_cell": {"Ga": 42, "O": 63}, "density_g_per_cm3": 5.33, "r²SCAN_permittivity_at_Γ_as_a_median_of_three_cells": {"static": 11.27, "optical": 3.47}, "gap_at_Γ_eV": {"r²SCAN": 2.6, "r²SCAN+rVV10": 2.55, "PBEsol": 1.95, "HSE06": 3.78, "DD-PBE0": 4.93}}, "definitions": "A cell's barrier is the highest top on the lowest chain of hops found that takes the guest from its lowest site to a site at least 10 Å away, and counts from the lowest site. The search, in r²SCAN, pulled the guest from the low sites in many directions, ran elastic bands between some of them, converged the saddles that mattered, and relaxed to both sides of each. The other methods were run only at the first site and r²SCAN's one or two highest tops, so they can miss their own highest. It's that atom's own barrier, with no field and no other defect. The charge is the whole cell's, and the barrier has no correction for its images. The film's strain energy is that of its atoms as they stand, with the guest taken away, over the untouched film. Its lasting change compares the last site with the first, each emptied and relaxed. Two of the film's atoms count as bonded up to 0.33 Å over their covalent radii's sum, unless both are Si, Ge, B or P and they share two or more N, O or C neighbours. A bond is listed as broken or made only if their distance also changes by over 0.5 Å, and a metal's contacts with metals, Si or Ge aren't listed.", "this_charge's_mean_energy_over_the_stablest_at_mid-gap_eV": {"r²SCAN": 0.0, "HSE06": 0.0}, "methods_spread_percent_of_r²SCAN's": 16, "methods_agree_on_the_cells'_order": true, "by_cell": {"cell 1": {"search": "2 paths that a learned potential proposed, 184 pulls and 14 bands met 117 sites and 18 converged saddles, in 8,598 force calls, of which the last 5,080 gained little or nothing.", "r²SCAN": {"lowest_site": {"film's_bonds_changed": {"broken": {"Ga–O": 6}, "made": {"Ga–O": 3}}, "neighbours_Å": "O 1.88, O 1.90, O 1.95, O 2.03", "guest's_Bader_charge_e": 1.18, "cell's_moment_μB": 1.0, "guest's_Hirshfeld_moment_μB": 0.65, "highest_filled_level": {"over_the_film's_valence_edge_eV": 0.55, "share_on_the_guest": 0.38}, "film's_strain_energy_eV": 3.48, "atoms_within_3.6_Å_of_the_guest_xyz": "O 0.53 -1.34 -1.22; O -0.88 1.23 1.15; O 0.26 -1.32 1.41; O -0.47 1.38 -1.42; Ga 0.63 -2.76 0.18; O -2.63 -0.80 -0.80; Ga -0.91 2.72 -0.19; Ga -2.16 0.69 -1.77; Ga -1.03 -1.25 2.70; Ga 1.69 -0.90 -2.52; Ga -2.84 0.97 1.33; O -1.16 -3.30 -0.24; O -2.90 1.93 -0.44; O -2.76 -0.74 2.08"}, "highest_top": {"distance_from_the_lowest_site_Å": 6.3, "film's_bonds_changed_since_then": {"broken": {"Ga–O": 3}, "made": {"Ga–O": 4}}, "neighbours_Å": "O 1.91, O 1.93, O 2.12, O 2.13, Ga 2.31", "guest's_Bader_charge_e": 1.09, "cell's_moment_μB": 1.0, "guest's_Hirshfeld_moment_μB": 0.59, "lowest_empty_level": {"over_the_film's_valence_edge_eV": 0.32, "share_on_the_guest": 0.58}, "film's_strain_energy_eV": 3.13, "atoms_within_3.6_Å_of_the_guest_xyz": "O 1.23 -0.25 1.44; O -1.82 0.19 0.61; O -0.25 1.90 -0.90; O 1.51 -0.69 -1.34; Ga -1.56 0.60 -1.59; Ga 2.64 0.13 0.14; O -1.72 -1.29 -1.58; O -1.14 -2.23 0.93; Ga 0.25 -1.80 2.04; O -0.41 0.46 -3.05; Ga -2.12 1.67 1.64; O 2.53 1.85 -0.56; Ga -1.07 -2.97 -0.90; O -0.64 1.78 2.72; O 0.74 -3.22 -0.75; Ga 1.32 2.50 -1.86; Ga 1.26 -0.25 -3.15; Ga -2.87 -1.56 1.22; Ga 1.05 0.71 3.30"}, "hops": [{"top_eV": 2.79, "neighbours_at_the_top_Å": "O 1.88, O 1.95, O 1.97, O 1.99, O 2.35, O 2.41, Ga 2.47", "next_site_eV": 0.99, "neighbours_there_Å": "O 1.97, O 1.97, O 2.02, O 2.15, O 2.17, O 2.37", "guest_moves_Å": 4.3, "film's_largest_move_Å": 1.9, "lesser_sites_passed": 3}, {"top_eV": 3.58, "neighbours_at_the_top_Å": "O 1.91, O 1.93, O 2.12, O 2.13, Ga 2.31", "next_site_eV": 3.12, "neighbours_there_Å": "O 1.91, O 1.98, O 1.99, O 2.09, O 2.37, Ga 2.40, O 2.56", "guest_moves_Å": 3.4, "film's_largest_move_Å": 0.7}, {"top_eV": 3.28, "neighbours_at_the_top_Å": "O 1.90, O 1.91, O 2.02, O 2.13, Ga 2.43, O 2.54, Ga 2.55, O 2.56", "next_site_eV": 2.04, "neighbours_there_Å": "O 1.88, O 1.93, O 1.94, O 1.96, O 2.49", "guest_moves_Å": 1.5, "film's_largest_move_Å": 0.8}, {"top_eV": 3.12, "top_is": "the highest point of a pull or a band, as no saddle converged", "neighbours_at_the_top_Å": "O 1.92, O 1.93, O 2.03, O 2.16, Ga 2.43, O 2.50", "next_site_eV": 0.29, "neighbours_there_Å": "O 1.91, O 1.92, O 1.94, O 2.06", "guest_moves_Å": 4.3, "film's_largest_move_Å": 0.7, "lesser_sites_passed": 1}], "film's_bonds_changed_at_the_end": {"broken": {"Ga–O": 5}, "made": {"Ga–O": 5}}, "lasting_change_in_the_film_eV": -0.53}}, "cell 2": {"search": "11 paths that a learned potential proposed, 450 pulls and 17 bands met 192 sites and 54 converged saddles, in 15,525 force calls, of which the last 3,980 gained little or nothing.", "r²SCAN": {"lowest_site": {"film's_bonds_changed": {"broken": {"Ga–O": 17}, "made": {"Ga–O": 12}}, "neighbours_Å": "O 1.82, O 1.85, O 1.94, O 1.95", "guest's_Bader_charge_e": 1.11, "cell's_moment_μB": 1.0, "guest's_Hirshfeld_moment_μB": 0.61, "highest_filled_level": {"over_the_film's_valence_edge_eV": 0.69, "share_on_the_guest": 0.38}, "film's_strain_energy_eV": 3.01, "atoms_within_3.6_Å_of_the_guest_xyz": "O -0.24 -0.42 1.75; O 0.37 0.99 -1.53; O 1.88 -0.04 0.46; O -1.87 0.26 -0.49; Ga -0.46 2.43 -0.74; Ga 1.65 -0.79 2.17; Ga 2.66 -0.53 -1.09; Ga -2.31 -0.92 -1.78; Ga -2.75 1.11 0.94; O 0.91 3.01 0.57; Ga -1.54 -1.53 2.40; Ga 0.38 0.16 -3.22; O -2.00 2.77 0.22; O -1.07 -1.06 -3.14; O 2.06 -0.54 -2.79; O -3.04 -0.70 1.66"}, "highest_top": {"distance_from_the_lowest_site_Å": 9.9, "film's_bonds_changed_since_then": {"broken": {"Ga–O": 7}, "made": {"Ga–O": 12}}, "neighbours_Å": "O 1.83, O 1.98, O 2.00, O 2.06, Ga 2.56", "guest's_Bader_charge_e": 1.15, "cell's_moment_μB": 1.0, "guest's_Hirshfeld_moment_μB": 0.64, "highest_filled_level": {"over_the_film's_valence_edge_eV": -0.52, "share_on_the_guest": 0.37}, "lowest_empty_level": {"over_the_film's_valence_edge_eV": 1.04, "share_on_the_guest": 0.62}, "film's_strain_energy_eV": 3.33, "atoms_within_3.6_Å_of_the_guest_xyz": "O 0.31 1.79 0.26; O -1.97 -0.21 0.13; O 0.47 -1.71 -0.92; O 1.46 -0.34 1.42; Ga -1.34 -2.17 -0.23; O -0.32 -2.10 1.57; Ga 2.27 1.26 0.49; Ga 2.02 -1.77 0.29; Ga -1.16 2.62 -0.44; O -1.80 1.53 -1.85; O 2.91 -0.34 -0.75; Ga 0.51 -1.01 2.96; Ga -2.99 0.05 -1.58; O -2.32 -1.73 -1.82; Ga -3.15 0.03 1.51"}, "hops": [{"top_eV": 1.83, "top_is": "the highest point of a pull or a band, as no saddle converged", "neighbours_at_the_top_Å": "O 1.81, O 1.87, O 2.05, O 2.29", "next_site_eV": 0.63, "neighbours_there_Å": "O 1.81, O 1.85, O 1.92, O 2.04", "guest_moves_Å": 0.1, "film's_largest_move_Å": 1.6, "lesser_sites_passed": 1}, {"top_eV": 2.37, "neighbours_at_the_top_Å": "O 1.77, O 1.83, O 1.90", "next_site_eV": 1.2, "neighbours_there_Å": "O 1.89, O 1.93, O 2.03, O 2.14, O 2.50", "guest_moves_Å": 3.8, "film's_largest_move_Å": 1.1, "lesser_sites_passed": 1}, {"top_eV": 2.15, "neighbours_at_the_top_Å": "O 1.90, O 1.98, O 2.06, O 2.30", "next_site_eV": 1.47, "neighbours_there_Å": "O 1.83, O 1.84, O 2.01, O 2.37", "guest_moves_Å": 4.2, "film's_largest_move_Å": 1.5, "lesser_sites_passed": 7}, {"top_eV": 2.22, "neighbours_at_the_top_Å": "O 1.92, O 1.93, O 1.97, O 2.06", "next_site_eV": 1.26, "neighbours_there_Å": "O 1.93, O 1.95, O 1.98, O 1.99", "guest_moves_Å": 3.9, "film's_largest_move_Å": 0.4, "lesser_sites_passed": 3}, {"top_eV": 2.23, "neighbours_at_the_top_Å": "O 1.86, O 1.98, O 2.05, O 2.29", "next_site_eV": 1.72, "neighbours_there_Å": "O 1.88, O 1.90, O 1.94, O 1.95", "guest_moves_Å": 2.4, "film's_largest_move_Å": 1.5, "lesser_sites_passed": 4}, {"neighbours_at_the_top_Å": "O 1.83, O 1.98, O 2.00, O 2.06, Ga 2.56", "next_site_eV": 1.04, "neighbours_there_Å": "O 1.91, O 1.96, O 1.99, O 2.08", "guest_moves_Å": 3.0, "film's_largest_move_Å": 0.8}], "film's_bonds_changed_at_the_end": {"broken": {"Ga–O": 5}, "made": {"Ga–O": 10}}, "lasting_change_in_the_film_eV": 0.97}}}, "doubts": ["Some of these results are doubtful; see the notes after them."], "notes_on_the_results": {"doubts": ["In cell 2 the guest leaves the film damaged, so a lower way probably exists, which may be a collective one."]}, "run_times": ["further relaxations at one charge, in r²SCAN at the searches' cutoff, in our DFT code, 2 runs (106 atoms): 97 to 98 s each on one H200.", "a stretch of the search for hops, in r²SCAN at the searches' cutoff, in our DFT code, 4 runs (106 atoms): 760 to 1,636 s each on one H200.", "searches for saddles and their ends with a learned potential, and not DFT, 4 runs (106 atoms): 364 to 683 s each on one shared H100.", "saddles from proposed paths, in r²SCAN at the searches' cutoff, in our DFT code, 2 runs (106 atoms): 83 to 310 s each on one H200.", "bands that could complete a lower chain, in r²SCAN at the searches' cutoff, in our DFT code, 2 runs (106 atoms): 45 to 84 s each on one H100.", "single points in r²SCAN, with the search for lower states, in our DFT code, 8 runs (105 to 106 atoms): 96 to 719 s each on 8 vCPUs (AMD EPYC).", "single points in r²SCAN, then r²SCAN+rVV10, then PBEsol, with the search for lower states, in our DFT code, 4 runs (106 atoms): 222 to 651 s each on 8 vCPUs (AMD EPYC, Intel Xeon).", "single points in HSE06, then DD-PBE0, with the search for lower states, in our DFT code, 4 runs (106 atoms): 24 to 42 s each on one H200.", "relaxations of the film with the guest taken out, in r²SCAN at the searches' cutoff, in our DFT code, 2 runs (105 atoms): 200 to 711 s each on 4 vCPUs (AMD EPYC)."]}